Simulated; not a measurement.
{"title": "PH* → P* + H*, bridging the two atoms of one dimer (Si and Si) on Si₀.₅Ge₀.₅(001)-2×1, strained to the lattice of Si (−2.0%)", "sort": "decomposition of an adsorbed fragment", "process": "epitaxy on Si₀.₅Ge₀.₅ from the vapour, or its doping, pretreatment or contamination", "equation": "PH* → P* + H*", "surface": "Si₀.₅Ge₀.₅(001)-2×1, strained to the lattice of Si (−2.0%): rows of dimers, eight to a cell. It is clean but for the reacting site. The site is the two atoms of one dimer (Si and Si), which the group bridges. In the equation, * marks a group on the surface.", "series": [{"series": "decomposition of an adsorbed fragment, as the reaction changes (crystal: Si₀.₅Ge₀.₅; face: (001)-2×1; cover of the other sites: none; strain: that of growth on Si; bridging the two atoms of one dimer (Si and Si))", "what_changes": "the reaction", "here": "PH* → P* + H*"}, {"series": "decomposition of an adsorbed fragment, as the crystal changes (reaction: PH* → P* + H*; face: (001)-2×1; cover of the other sites: none; strain: that of growth on Si; bridging the two atoms of one dimer (Si and Si))", "what_changes": "the crystal", "here": "Si₀.₅Ge₀.₅"}, {"series": "decomposition of an adsorbed fragment, as the site changes (reaction: PH* → P* + H*; crystal: Si₀.₅Ge₀.₅; face: (001)-2×1; cover of the other sites: none; strain: that of growth on Si)", "what_changes": "the site", "here": "bridging the two atoms of one dimer (Si and Si)"}], "method": {"slab": "The slab has 7 atomic layers, and was built, before its strain, at the weighted mean of the r²SCAN+rVV10 lattice constants of Si and Ge. Its atoms are in one fixed random arrangement, apart from the site's, and other arrangements would give other values. Its lowest two layers are held, as is the underside's ending of H. The top's reconstruction and cover were chosen, and weren't tested against others. For this record DFT relaxed all but the 64 held atoms of the slab's 146 (Ge₅₅Si₅₇PH₃₃), in a periodic cell of 15.37 by 15.37 Å at 90° (2.36 nm²) that is 25 Å high.", "dft": "Plane-wave PAW DFT in our DFT code, with a cutoff of 510 eV (around which the plane waves fade out), the single k-point (0.25, 0.25), Gaussian smearing of 0.02 eV and a dipole correction. Structures were converged on r²SCAN+rVV10's own forces, to 0.03 eV/Å unless a doubt says otherwise, by our optimiser, in which a learned potential only chooses the next point. Each energy is then a single point with a search for lower electronic states, magnetic ones included. The values in HSE06-D3(BJ), rev-vdW-DF2 and RPBE are such single points on r²SCAN+rVV10's structures, and not those methods' own minima or saddles. RPBE has no dispersion term, so can put a state that dispersion binds, as it does a large adsorbed molecule, far too high.", "search": "Paths were searched with the potential PET-MAD (PET-MAD-S 1.6, learned from r²SCAN without spin), with D3(BJ) added. From 4 choices of reacting atoms it relaxed 111 poses with the bonds half made, tried to climb from 6 of them to saddles, and drove the bonds from 10 other starts, and found 13 paths, repeats included. The choices were of these sorts: the group's H moves to a surface Ge atom that is two bonds from its site; the group's H moves to a surface Si atom that is two bonds from its site. 5 of the lowest paths were then tried in DFT. The record gives one that runs downhill from the gas if there is one, and otherwise the lowest, preferring those without side reactions. Each saddle has a negative curvature in DFT, and was followed down on both sides. A lower path, or another reaction altogether, may exist.", "zero_point_terms": "They are harmonic, from the vibrations of 8 atoms at and around the reacting bonds, with all the others held. Each is for r²SCAN+rVV10's own states, and needn't suit a method whose value is between others.", "warnings": "The optimiser's points go through the program's interface for dynamics, which can warn of a trajectory's energy whenever the search jumps to an unrelated structure. A real change of electronic state at a given structure shows against its single point, and is then listed as a doubt."}, "known_errors": ["This sort of step missed our check against measurements. Against a barrier that we estimated from the measured lifetime of SiH₃ on Si(001) and an assumed prefactor, with zero-point terms added and the lowest of our mechanisms, r²SCAN+rVV10 was 0.34 eV too low (36% of its size). On the same structures the error was 0.34 eV (37%) in HSE06-D3(BJ), 0.53 eV (56%) in rev-vdW-DF2, 0.40 eV (43%) in RPBE.", "In 94 random steps of this kind, a second search with two to four times the tries found a path more than 0.1 eV lower, or one with no barrier, in 6, where barriers averaged 1.0 eV. Six slower ones hadn't ended, and neither search can find a mechanism that wasn't among its routes.", "On our structures, mostly of non-metals, VASP's single points repeated 133 of r²SCAN+rVV10's barriers to 0.008 eV on average (1% of their mean size), and 159 reaction energies to 0.012 eV (1%). A finer k-mesh moved such values by under 0.01 eV on average (under 1%), and by 0.17 eV at most.", "Energies are electronic ones, extrapolated to no smearing, with no zero-point, thermal or entropy terms and no spin–orbit coupling. They hold for this slab and coverage, and the slab's size wasn't varied for this case."], "reacting_bonds": {"site_and_mechanism": "the group's H moves to a surface Si atom that is two bonds from its site", "bonds_to_form": ["H146–Si15"], "bonds_to_break": ["P145–H146"]}, "outcome": "One saddle was found on the path.", "values": [{"quantity": "barrier", "definition": "The energy of the saddle less that of the surface before the step.", "eV": {"r²SCAN+rVV10": 0.83, "HSE06-D3(BJ)": 1.03, "rev-vdW-DF2": 0.78, "RPBE": 0.81}, "agreement": "The slab's 3 methods with dispersion span 0.25 eV, or 30% of r²SCAN+rVV10's value.", "zero_point_term_to_add_eV": {"r²SCAN+rVV10": -0.08}}, {"quantity": "reverse barrier", "definition": "The energy of the saddle less that of the path's end.", "eV": {"r²SCAN+rVV10": 0.8, "HSE06-D3(BJ)": 0.83, "rev-vdW-DF2": 0.69, "RPBE": 0.72}, "agreement": "The slab's 3 methods with dispersion span 0.14 eV, or 18% of r²SCAN+rVV10's value.", "zero_point_term_to_add_eV": {"r²SCAN+rVV10": -0.08}}, {"quantity": "reaction energy", "definition": "The energy of the path's end less that of the surface before the step. It's negative where the step releases energy. The product is the minimum in which this path ends, and may not be the lowest.", "eV": {"r²SCAN+rVV10": 0.03, "HSE06-D3(BJ)": 0.2, "rev-vdW-DF2": 0.09, "RPBE": 0.09}, "agreement": "The slab's 3 methods with dispersion agree on the sign, and span 0.17 eV.", "zero_point_term_to_add_eV": {"r²SCAN+rVV10": 0.0}}], "rate_constants": {"about": "log₁₀ of rates in s⁻¹ over one saddle at one site, by harmonic transition-state theory. Each takes its method's energies, and r²SCAN+rVV10's quantum vibrations of the atoms that the zero-point terms cover, with those under 50 cm⁻¹ raised to that. The spread is that of the methods with dispersion. It isn't the whole error, since tunnelling, other paths, anharmonic motion and the other atoms' entropy are left out. None is given where a barrier is too low for the theory, or from a molecule that the method binds by under 3kT. They haven't been checked against measurements, and aren't rates of growth or etching.", "tables": [{"of": "From the surface before the step over the saddle.", "rates": [{"celsius": 400, "log10_per_second": {"r²SCAN+rVV10": 7.1, "HSE06-D3(BJ)": 5.6, "rev-vdW-DF2": 7.4, "RPBE": 7.3}, "spread_in_decades": 1.8}, {"celsius": 600, "log10_per_second": {"r²SCAN+rVV10": 8.4, "HSE06-D3(BJ)": 7.2, "rev-vdW-DF2": 8.7, "RPBE": 8.5}, "spread_in_decades": 1.5}, {"celsius": 800, "log10_per_second": {"r²SCAN+rVV10": 9.2, "HSE06-D3(BJ)": 8.3, "rev-vdW-DF2": 9.5, "RPBE": 9.4}, "spread_in_decades": 1.2}, {"celsius": 1000, "log10_per_second": {"r²SCAN+rVV10": 9.8, "HSE06-D3(BJ)": 9.0, "rev-vdW-DF2": 10.0, "RPBE": 9.9}, "spread_in_decades": 1.0}]}, {"of": "Backwards from the path's end over the saddle.", "rates": [{"celsius": 400, "log10_per_second": {"r²SCAN+rVV10": 7.3, "HSE06-D3(BJ)": 7.1, "rev-vdW-DF2": 8.2, "RPBE": 8.0}, "spread_in_decades": 1.1}, {"celsius": 600, "log10_per_second": {"r²SCAN+rVV10": 8.6, "HSE06-D3(BJ)": 8.5, "rev-vdW-DF2": 9.3, "RPBE": 9.1}, "spread_in_decades": 0.8}, {"celsius": 800, "log10_per_second": {"r²SCAN+rVV10": 9.4, "HSE06-D3(BJ)": 9.3, "rev-vdW-DF2": 10.0, "RPBE": 9.8}, "spread_in_decades": 0.7}, {"celsius": 1000, "log10_per_second": {"r²SCAN+rVV10": 10.0, "HSE06-D3(BJ)": 9.9, "rev-vdW-DF2": 10.4, "RPBE": 10.3}, "spread_in_decades": 0.5}]}]}, "notes": ["A separate search over sites and conformers found no product of this equation alone that lies more than 0.05 eV below this path's.", "Some of this surface's bare mixed dimers have Si up, as a row's tilts were started alternating. ", "HSE06-D3(BJ)'s values are less sure, since the program warned of the surface before the step, the saddle and the path's end (dispersion reference change)."], "states": {"about": "All of these are r²SCAN+rVV10's, unless a key names another method. An atom's number is its place in the cell, and a bonded neighbour is any atom within about 1.3 times the sum of the covalent radii, which at a saddle can be a mere contact. Energies count from the surface before the step, with any arriving gas far away. An imaginary wavenumber is from DFT's curvature along a direction that the optimiser's model gave, so its size is a lower limit. Stiff vibrations are the harmonic ones above 1300 cm⁻¹, of the atoms around the reacting bonds alone. Bader's charges are left out where their basins were doubtful, and on a slab with covalent bonds between like atoms, where their signs can mislead. Löwdin's are on another scale, and are too positive by the electrons that their orbitals miss, as their mean shows. A slab's gap and edges are those of the whole thin slab at its k-points, surface states and underside included, so they aren't the material's own. Those points omit Γ, so they can overstate even the slab's gap, and serve only to compare states. The dipole is the whole cell's, and is positive where its positive end is on top.", "in_order": [{"state": "the surface before the step", "is": "a minimum", "energy_eV": 0.0, "lengths_Å": {"H146–Si15": 3.24, "P145–H146": 1.43}, "stiff_vibrations_per_cm": [2320], "bonded_neighbours_Å": {"Si15": "Si31 2.38, Si27 2.38, Ge16 2.39", "P145": "H146 1.43, Si12 2.27, Si11 2.30", "H146": "P145 1.43"}, "loewdin_charges_e": {"Si15": -0.12, "P145": -0.04, "H146": 0.05, "mean of all atoms": 0.04}, "gap_eV": {"r²SCAN+rVV10": 0.77, "HSE06-D3(BJ)": 1.15}, "band_edges_from_the_vacuum_eV": {"r²SCAN+rVV10": {"highest_filled": -5.2, "lowest_empty": -4.44}, "HSE06-D3(BJ)": {"highest_filled": -5.35, "lowest_empty": -4.2}}, "dipole_e_Å": -0.19}, {"state": "the path's start", "is": "a minimum", "energy_eV": 0.0, "lengths_Å": {"H146–Si15": 3.24, "P145–H146": 1.43}}, {"state": "the saddle", "is": "a saddle", "energy_eV": 0.83, "lengths_Å": {"H146–Si15": 1.68, "P145–H146": 2.03}, "angles_deg": {"P145–H146–Si15": 145}, "imaginary_wavenumber_per_cm": 750, "bonded_neighbours_Å": {"Si15": "H146 1.68, Si27 2.34, Si31 2.41, Ge16 2.39", "P145": "Si12 2.23, Si11 2.24", "H146": "Si15 1.68"}, "loewdin_charges_e": {"Si15": 0.03, "P145": -0.16, "H146": 0.01, "mean of all atoms": 0.04}, "gap_eV": {"r²SCAN+rVV10": 0.65, "HSE06-D3(BJ)": 1.01}, "dipole_e_Å": -0.28}, {"state": "the path's end", "is": "a minimum", "energy_eV": 0.03, "lengths_Å": {"H146–Si15": 1.49, "P145–H146": 4.09}, "stiff_vibrations_per_cm": [2186], "bonded_neighbours_Å": {"Si15": "H146 1.49, Si27 2.33, Si31 2.34, Ge16 2.42", "P145": "Si12 2.17, Si11 2.19", "H146": "Si15 1.49"}, "loewdin_charges_e": {"Si15": 0.21, "P145": -0.26, "H146": -0.03, "mean of all atoms": 0.04}, "gap_eV": {"r²SCAN+rVV10": 0.51, "HSE06-D3(BJ)": 0.82}, "dipole_e_Å": -0.35}]}, "structures": {"about": "Positions in Å of the reacting groups and the atoms that hold them, with the vacuum along +z. The slab is periodic in its plane, so two bonded atoms may be printed a cell apart. The minima and saddles are r²SCAN+rVV10's.", "the path's start": "Si11 8.37 7.75 15.17; Si12 10.71 7.75 15.17; Si15 8.21 11.55 15.60; Ge16 10.49 11.64 14.90; Si27 7.85 9.75 14.08; Si31 7.83 13.31 14.06; P145 9.57 7.70 17.13; H146 9.57 9.12 17.27", "the saddle": "Si11 8.33 7.76 15.18; Si12 10.65 7.90 15.29; Si15 8.42 11.33 15.45; Ge16 10.71 11.65 14.81; Si27 7.82 9.65 13.93; Si31 7.79 13.28 14.18; P145 9.38 8.34 17.07; H146 8.76 10.23 16.67", "the path's end": "Si11 8.39 7.75 15.34; Si12 10.76 7.71 15.35; Si15 8.36 11.54 15.27; Ge16 10.76 11.56 14.94; Si27 7.79 9.62 14.08; Si31 7.80 13.42 13.99; P145 9.59 7.90 17.17; H146 7.98 11.62 16.71"}, "run_times": ["relaxations with the learned potential PET-MAD and D3(BJ) (146 atoms): 35 s on 8 vCPUs (AMD EPYC).", "r²SCAN+rVV10 relaxation in our DFT code, with the learned potential PET-MAD choosing the steps, 12 runs (146 atoms): 79 to 289 s each on 16 vCPUs (AMD EPYC, Intel Xeon).", "r²SCAN+rVV10 single point in our DFT code, with a search for lower electronic states, 15 runs (146 atoms): 198 to 603 s each on 16 vCPUs (AMD EPYC, Intel Xeon).", "search for the step's paths with the learned potential PET-MAD and D3(BJ) (146 atoms): 4,391 s on 16 vCPUs (AMD EPYC).", "r²SCAN+rVV10 search for saddles and their ends in our DFT code, with the learned potential PET-MAD choosing the steps (146 atoms): 2,146 s on 16 vCPUs (AMD EPYC).", "rev-vdW-DF2 single point in our DFT code, with a search for lower electronic states (146 atoms): 284 s on 16 vCPUs (Intel Xeon).", "RPBE single point in our DFT code, with a search for lower electronic states (146 atoms): 121 s on 16 vCPUs (AMD EPYC).", "HSE06-D3(BJ) single point in our DFT code, with a search for lower electronic states (146 atoms): 42 s on one H100.", "rev-vdW-DF2 single points on 2 structures in our DFT code, with a search for lower electronic states (146 atoms): 373 s on 16 vCPUs (AMD EPYC).", "RPBE single points on 2 structures in our DFT code, with a search for lower electronic states (146 atoms): 373 s on 16 vCPUs (AMD EPYC).", "HSE06-D3(BJ) single points on 2 structures in our DFT code, with a search for lower electronic states (146 atoms): 86 s on one H100.", "r²SCAN+rVV10 force constants by finite differences in our DFT code, 3 runs (146 atoms): 750 to 1,040 s each on 16 vCPUs (AMD EPYC).", "search for the lowest product with the learned potential PET-MAD and D3(BJ) (146 atoms): 383 s on 16 vCPUs (AMD EPYC)."]}